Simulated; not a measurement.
{"formula": "La5Mg2Al", "space_group": "I4/mmm", "property": "plasma frequency and Fermi velocity", "method": {"name": "r²SCAN", "program": "The DFT code and BoltzTraP2 26.3.1", "known_error": "In our tests on 28 metals, its plasma frequencies missed the measured ones by 13% in the median and were mostly too high, most of all in the magnets Fe and FeSn, at 1.7 and 2.6 times the measured."}, "notes": ["BoltzTraP2 interpolated the bands from 729 irreducible k-points. The sums over the Fermi surface are at 300 K, without spin–orbit coupling. The plasma frequency is Drude's, unscreened. All electrons are taken to have one mean free path λ, which isn't calculated. Correlations that make electrons heavier are left out.", "These are the figures of the magnetic order that is given, and can change much with that order."], "caution": "The crystal's structure or ground state is in some doubt; see the notes after the results.", "values": {"plasma_frequency_eV": 2.5, "rms_fermi_velocity_1e5_m_per_s": 2.59, "resistivity_times_mean_free_path_1e-16_ohm_m2": 21.8, "lowest_plasma_frequency_eV": 2.39, "highest_plasma_frequency_eV": 2.71, "resistivity_times_mean_free_path_along_best_axis_1e-16_ohm_m2": 18.9, "resistivity_times_mean_free_path_along_worst_axis_1e-16_ohm_m2": 23.6}, "structure": {"cell": {"a": 8.308, "c": 7.327}, "sites": [["La", "2a", 0, 0, 0], ["La", "8f", 0.25, 0.25, 0.25], ["Mg", "4c", 0, 0.5, 0], ["Al", "2b", 0, 0, 0.5]], "relaxed_in": "r²SCAN", "starting_structure": "a calculated one from the Alexandria database"}, "ground_state": {"method": "r²SCAN", "program": "dft", "energy_above_hull_meV_per_atom": 97, "magnetic_order": "antiferromagnetic", "kind_of_order_is_decided_in_this_method": false}, "notes_on_the_results": {"notes": ["The plasma frequency is 2.39 eV in the ab plane and 2.71 along c, with a root mean square of 2.50. On their own k-mesh, these sums have 1.13 states per eV and atom at the Fermi level.", "The resistivity times λ is 23.6 × 10⁻¹⁶ Ω m² in the ab plane and 18.9 along c, with a harmonic mean of 21.8.", "The remaining notes are on the crystal's structure and ground state.", "The magnetic order is undecided, since the lowest states are too close to rank with confidence. DFT often gives a metal weak moments that the real one lacks, so this one's may not be real."]}, "run_times": {"this_property": ["r²SCAN single point with band energies, 10 runs (16 atoms, 180 k-points, spin-polarised): from 23 s (bands at 26 k-points) to 2.8 min (bands at 320 k-points) on 16 vCPUs, summing to 19 min.", "BoltzTraP2, band interpolation and Boltzmann transport, 5 runs (16 atoms, 28 bands): from 4 s (26 irreducible k-points) to 10 s (729 irreducible k-points) on 4 vCPUs (AMD EPYC), summing to 27 s.", "Together these used 5.2 vCPU-hours."]}}